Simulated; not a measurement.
{"formula": "Hf2Rh3In", "space_group": "P-3m1", "property": "orbital make-up of the electronic states", "method": {"name": "r²SCAN, with Löwdin's projections of the states", "program": "our DFT code", "known_error": "In our tests on 61 crystals, our DFT code and VASP agreed within 0.05 eV on a centre and 1 point on a share nine times in ten, but another choice of orbitals often changes a share by 10 to 60% of itself, and typically moves a centre by 0.1 eV, or by 0.3 for an early metal's d and 0.7 for a metal's p."}, "notes": ["Our DFT code projects the states on free atoms' orbitals, made orthogonal by Löwdin's method, and our own script averages over energy, so counts and shares are approximate.", "A shell's centre is the mean energy of the middle 80% of its filled states, over all its element's atoms, and its marks are the means around their 10% and 90% points. Its count includes its share of the bonds, so a formally empty shell has one too.", "Energies are from the Fermi level, and states are counted down to −12 eV, or −17 for Hf 5d, In 5s and In 5p. A shell may have gaps between its marks, so its centre is a mean and needn't be a level. Weight in a distant band can pull a mark far out, and the centre too.", "Densities of states are of both spins, and are converged to about 5%, except beside narrow peaks and in dips. Those at the Fermi level are averaged over about 0.1 eV, so beside a steep edge they take in its tail.", "The rest of the states lies in shells that aren't named, such as most elements' outer s, or in no orbital, as between the atoms. Most metals' empty p shells aren't projected on, so their neighbours' counts and shares take in part of that weight.", "These states are calculated without spin–orbit coupling, which would split Hf 5d and In 5p."], "structure": {"cell": {"a": 4.571, "c": 11.239}, "sites": [["Hf", "1a", 0, 0, 0], ["Hf", "1b", 0, 0, 0.5], ["Hf", "2d", "1/3", "2/3", 0.175], ["Rh", "2c", 0, 0, 0.242], ["Rh", "2d", "1/3", "2/3", 0.4205], ["Rh", "2d", "1/3", "2/3", 0.9249], ["In", "2d", "1/3", "2/3", 0.6668]], "relaxed_in": "r²SCAN", "starting_structure": "a calculated one from the Alexandria database"}, "values": {"filled_shells": {"Hf 5d": {"electrons_per_atom": 2.8, "centre_eV": -3.39, "lower_mark_eV": -5.5, "upper_mark_eV": -1.0}, "Rh 4d": {"electrons_per_atom": 8.3, "centre_eV": -3.17, "lower_mark_eV": -4.7, "upper_mark_eV": -1.6}, "In 5s": {"electrons_per_atom": 1.1, "centre_eV": -6.98, "lower_mark_eV": -8.5, "upper_mark_eV": -2.4}, "In 5p": {"electrons_per_atom": 2.3, "centre_eV": -3.69, "lower_mark_eV": -5.9, "upper_mark_eV": -0.7}}, "states_at_the_fermi_level_per_eV_per_atom": 0.75, "mean_states_per_eV_per_atom_in_ranges_from_the_fermi_level": {"−1.5 to 0 eV": 0.39, "−0.3 to 0 eV": 0.78, "0 to 0.3 eV": 0.68, "0 to 1.5 eV": 0.73}, "shares_at_the_fermi_level_percent": {"Rh 4d": 56, "Hf 5d": 19, "In 5p": 10, "In 5s": 1, "the rest": 14}, "states_at_the_fermi_level_per_eV_per_atom_of_its_element": {"Hf 5d": 0.44, "Rh 4d": 0.84, "In 5s": 0.037, "In 5p": 0.46}}, "ground_state": {"method": "r²SCAN", "program": "our DFT code", "energy_above_hull_meV_per_atom": 31, "magnetic_order": "none"}, "notes_on_the_results": {"notes": ["Within 1.5 eV of the Fermi level the density of states, per eV and atom and averaged over about 0.1 eV, is highest (0.82) at +0.75 eV. Within 1.5 eV of the Fermi level it is lowest (0.12) at −0.75 eV."]}, "run_times": {"this_property": ["Our DFT code, r²SCAN single point with density of states (12 atoms, 324 k-points, 1,734-point k-mesh for the density of states): 26 s on 16 vCPUs (AMD EPYC)."]}}